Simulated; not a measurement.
{"formula": "Mn2Pt5Al", "space_group": "Pbam", "property": "relaxed structure and formation energy", "method": {"name": "r²SCAN", "program": "our DFT code", "known_error": "On magnetic metals in our tests, it missed measured formation enthalpies by 0.08 eV per atom and volumes by 2% on average. Its competing phases and elements may have used any of our builds. Put on one zero, their energies agreed within 0.13 meV per atom in nine of ten, but about one magnetic run in fifty ended in another state."}, "notes": ["A learned potential took the relaxation's first steps, and DFT finished it. No distortion of lower symmetry was looked for, except any that an order of spins or orbitals brings, so the crystal may be unstable against one.", "The values with spin–orbit coupling rest on a further run, with no atom moved and the spins started along c. All the others leave it out. In our tests on six compounds, our DFT code and VASP differed by 0.01 eV per atom on average in the coupling's effect on the formation energy.", "The hull is built from a list of measured and predicted phases of these elements, in the same method. Most of those were relaxed by a learned potential and then loosely by DFT, which in a few left the potential's cell as it was.", "In our tests the cohesive energies of 22 transition metals missed by 0.4 eV per atom on average, and a compound carries its elements' errors in proportion.", "The states at the Fermi level are averaged over about 0.1 eV.", "A label such as Pt1 counts that element's sites, in the structure's order.", "The formation energy is relative to antiferromagnetic δ-Mn (lower in r²SCAN than its usual form), fcc Pt and fcc Al.", "Our list of phases has no other structure of this formula, so none was compared.", "r²SCAN can give a metal moments that are too large, or that the real one lacks, and can choose the wrong order."], "values": {"formation_energy_eV_per_atom": -0.767, "energy_above_hull_meV_per_atom": 0, "cohesive_energy_eV_per_atom": 5.57, "band_gap_eV": 0.0, "states_at_fermi_level_per_eV_per_atom": 0.32, "unenhanced_sommerfeld_coefficient_mJ_per_K2_per_mol_of_atoms": 0.74, "density_g_per_cm3": 15.62, "volume_Å3_per_atom": 14.78, "magnetic_order": "antiferromagnetic", "kind_of_order_is_decided_in_this_method": true, "net_moment_μB_per_formula_unit": 0.0, "formation_energy_with_spin_orbit_eV_per_atom": -0.735, "band_gap_with_spin_orbit_eV": 0.0, "states_at_fermi_level_with_spin_orbit_per_eV_per_atom": 0.32, "dimensions_of_bonding": 3, "is_polar": false, "nearest_neighbours_Å": {"Pt–Al": 2.57, "Mn–Pt": 2.67}, "neighbours": {"Mn": "10 Pt at 2.67 to 2.78 Å and 2 Al at 2.99 Å [cuboctahedron]", "Pt1": "4 Mn at 2.72 Å, 2 Al at 2.73 Å and 6 Pt (2 at 2.82 and 4 at 2.83 Å) [cuboctahedron]", "Pt2": "2 Al at 2.57 Å, 4 Mn at 2.71 to 2.78 Å and 6 Pt (4 at 2.83 and 2 at 2.91 Å)", "Pt3": "1 Al at 2.61 Å, 4 Mn (2 at 2.67 and 2 at 2.76 Å) and 7 Pt at 2.74 to 2.91 Å [cuboctahedron]", "Al": "8 Pt (4 at 2.57, 2 at 2.61 and 2 at 2.73 Å) and 4 Mn at 2.99 Å [cuboctahedron]"}, "shortest_distances_of_other_pairs_Å": {"Mn–Mn": 3.65}, "lowest_mixture_of_other_formulas": [{"formula": "Mn3Pt5", "space_group": "Cmmm", "share_of_atoms": 0.5, "formation_energy_eV_per_atom": -0.642, "structure_is_by_analogy": true}, {"formula": "Pt2Al", "space_group": "Pmma", "share_of_atoms": 0.375, "formation_energy_eV_per_atom": -0.906, "structure_is_from": "the Materials Project"}, {"formula": "MnPt", "space_group": "P4/mmm", "share_of_atoms": 0.125, "formation_energy_eV_per_atom": -0.76, "structure_is_from": "the Materials Project"}], "energy_above_that_mixture_meV_per_atom": -11}, "structure": {"cell": {"a": 5.458, "b": 10.793, "c": 4.015}, "sites": [["Mn", "4g", 0.1971, 0.1374, 0], ["Pt", "2b", 0, 0, 0.5], ["Pt", "4g", 0.2029, 0.3915, 0], ["Pt", "4h", 0.0515, 0.7405, 0.5], ["Al", "2d", 0, 0.5, 0.5]], "relaxed_in": "r²SCAN", "before_relaxation": {"source": "a calculated one from the Alexandria database", "space_group": "Pbam", "cell": {"a": 5.496, "b": 10.822, "c": 4.04}, "sites": [["Mn", "4g", 0.1971, 0.1369, 0], ["Pt", "2b", 0, 0, 0.5], ["Pt", "4g", 0.2026, 0.3907, 0], ["Pt", "4h", 0.0538, 0.7414, 0.5], ["Al", "2d", 0, 0.5, 0.5]]}}, "notes_on_the_results": {"notes": ["The relaxed crystal is itself among the listed phases, one from Alexandria."]}, "run_times": {"relaxation_and_ground_state": ["The learned potential PET-OMat, first guess at the structure, which DFT may not use (16 atoms): 9 s on 4 vCPUs (Intel Xeon).", "Our DFT code, r²SCAN single point, 5 runs (spin-polarised): from 6 s (16 atoms, 48 k-points) to 70 s (64 atoms, 45 k-points, light settings) on 16 vCPUs, summing to 3.1 min.", "Our DFT code, r²SCAN single point, 3 runs (16 atoms, spin-polarised): from 26 s (180 k-points, light settings) to 3.0 min (378 k-points) on 4 vCPUs, summing to 4.2 min.", "Our DFT code, r²SCAN relaxation (16 atoms, 180 k-points, spin-polarised, 4 steps): 17 s on 16 vCPUs (AMD EPYC).", "Our DFT code, r²SCAN single point, 14 runs (spin-polarised): from 11 s (16 atoms, 160 k-points, light settings) to 56 s (32 atoms, 180 k-points) on 16 vCPUs (AMD EPYC), summing to 5.1 min.", "Our DFT code, r²SCAN relaxation (32 atoms, 90 k-points, spin-polarised, 4 steps): 39 s on 16 vCPUs (AMD EPYC).", "Our DFT code, r²SCAN single point with band energies (32 atoms, 180 k-points, bands at 108 k-points, spin-polarised): 1.8 min on 16 vCPUs (AMD EPYC).", "Our DFT code, r²SCAN single point with density of states (32 atoms, 54 k-points, 432-point k-mesh for the density of states, spin-polarised): 61 s on 16 vCPUs (AMD EPYC).", "Our DFT code, r²SCAN+SOC single point with density of states (32 atoms, 54 k-points, 432-point k-mesh for the density of states): 4.7 min on 16 vCPUs (AMD EPYC).", "Together these used 4.7 vCPU-hours."]}}